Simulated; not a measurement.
{"formula": "C22H28K2O14", "space_group": "P-1", "property": "effective masses", "method": {"name": "r²SCAN+rVV10 without spin–orbit coupling or phonons, as the bare bands' conductivity masses, averaged over each edge's carriers at 300 K", "program": "The DFT code and BoltzTraP2 26.3.1"}, "notes": ["A carrier's mass is the harmonic mean over directions.", "The distance to the next band is the least at one k-point, among the states within 0.1 eV of the edge.", "A density-of-states mass gives the effective density of states at 300 K, and can lie under the conductivity mass where a band isn't parabolic.", "Values are capped at 50 mₑ. A heavier mass is only rough, and the interpolation's noise can make it far too light.", "Coordinates of k are in the reciprocal axes of the conventional cell.", "The remaining notes are on the crystal's structure and ground state.", "The gap in r²SCAN+rVV10 is typically 20 to 30% too narrow, by our tests."], "caution": "Some of these results are doubtful; see the notes after them.", "structure": {"cell": {"a": 5.901, "b": 8.394, "c": 13.225, "alpha": 105.56, "beta": 98.17, "gamma": 93.51}, "sites": [["K", "2i", 0.2108, 0.0545, 0.4113], ["H", "2i", 0.0295, 0.3341, 0.1693], ["H", "2i", 0.0686, 0.4504, 0.3843], ["H", "2i", 0.2018, 0.2623, 0.6386], ["H", "2i", 0.2364, 0.4525, 0.5493], ["H", "2i", 0.2167, 0.1894, 0.0652], ["H", "2i", 0.2858, 0.8386, 0.2036], ["H", "2i", 0.2943, 0.1065, 0.6702], ["H", "2i", 0.3017, 0.3792, 0.3526], ["H", "2i", 0.308, 0.6706, 0.464], ["H", "2i", 0.3544, 0.5547, 0.2174], ["H", "2i", 0.326, 0.5528, 0.6681], ["H", "2i", 0.3432, 0.8154, 0.5692], ["H", "2i", 0.3577, 0.6114, 0.9037], ["H", "2i", 0.4256, 0.3321, 0.9215], ["C", "2i", -0.0023, 0.5447, 0.8419], ["C", "2i", 0.074, 0.2288, 0.8593], ["C", "2i", 0.1465, 0.7388, 0.1795], ["C", "2i", 0.1192, 0.0566, 0.8551], ["C", "2i", 0.1845, 0.5811, 0.1874], ["C", "2i", 0.216, 0.5141, 0.8826], ["C", "2i", 0.2541, 0.3571, 0.8924], ["C", "2i", 0.3238, 0.031, 0.9275], ["C", "2i", 0.3419, 0.1069, 0.0362], ["C", "2i", 0.4851, 0.9237, 0.8904], ["C", "2i", 0.484, 0.8457, 0.7737], ["O", "2i", -0.0075, 0.9366, 0.7959], ["O", "2i", 0.1839, 0.1409, 0.6208], ["O", "2i", 0.2036, 0.4701, 0.6219], ["O", "2i", 0.2238, 0.4293, 0.4126], ["O", "2i", 0.332, 0.791, 0.4921], ["O", "2i", 0.4329, 0.9309, 0.7105], ["O", "2i", 0.4597, 0.3006, 0.2518]], "relaxed_in": "r²SCAN+rVV10", "starting_structure": "a measured one from the Crystallography Open Database"}, "values": {"electron_mass_mₑ": 6.6, "electron_masses_by_direction_mₑ": {"at 2° from a": 2.4, "at 6° from b": 30, "normal to the ab plane": "over 50"}, "electron_mass_within_layers_mₑ": 4.7, "electron_density_of_states_mass_mₑ": 6.1, "effective_density_of_conduction_states_at_300_K_per_cm3": 3.8e+20, "conduction_bottom_at": "zone-boundary point k = (0.5, 0.5, −0.5)", "distance_to_the_next_conduction_band_eV": 0.39, "hole_mass_mₑ": "over 50", "hole_masses_by_direction_mₑ": {"at 8° from a": 37, "at 11° from b": "over 50", "normal to the ab plane": "over 50"}, "hole_mass_within_layers_mₑ": "over 50", "hole_density_of_states_mass_mₑ": 14, "effective_density_of_valence_states_at_300_K_per_cm3": 1.3e+21, "valence_top_at": "zone-boundary point k = (0, 0, 0.5)", "distance_to_the_next_valence_band_eV": 0.14}, "ground_state": {"method": "r²SCAN+rVV10", "program": "dft", "energy_above_hull_meV_per_atom": 125, "magnetic_order": "none"}, "notes_on_the_results": {"notes": ["Electrons, whose edge lies at the zone-boundary point k = (0.5, 0.5, −0.5): 2.39 mₑ at 2° from a, 30.4 at 6° from b and 800 normal to the ab plane, with a harmonic mean of 6.62. Within the layers the mass runs from 2.39 mₑ along a to 280 at 8° from c, with a harmonic mean of 4.74, or 4.56 with the heavier counted as 50. Their density-of-states mass, with all bands and valleys, is 6.13 mₑ. At the edge's own wavevector, the next band lies 0.46 eV higher. Among the states within 0.1 eV of the edge, that vertical distance falls to about 0.39 eV.", "Holes, whose edge lies at the zone-boundary point k = (0, 0, 0.5): 37.3 mₑ at 8° from a, 160 at 11° from b and 1100 normal to the ab plane, with a harmonic mean of 88. Within the layers the mass runs from 37.7 mₑ at 2° from a to 740 at 6° from c, with a harmonic mean of 72, or 43.0 with the heavier counted as 50. Their density-of-states mass, with all bands and valleys, is 14.0 mₑ. At the edge's own wavevector, the next band lies 0.20 eV lower. Among the states within 0.1 eV of the edge, that vertical distance falls to about 0.14 eV.", "HSE06 puts the valence top at zone-boundary point k = (0.5, 0.5, −0.5), so the holes' masses may differ from these.", "The remaining notes are on the crystal's structure and ground state.", "Its volume ends 6% smaller than in the measured structure from which it began. The calculation leaves out thermal and zero-point expansion."], "on_the_method": {"known_error": "We have no test on bands as narrow as its electrons' and holes', whose masses depend strongly on the functional, and whose real carriers often hop as small polarons."}}, "run_times": {"this_property": ["r²SCAN+rVV10 single point with band energies, 4 runs (66 atoms, 24 k-points): from 23 s (bands at 53 k-points) to 71 s (bands at 320 k-points) on 16 vCPUs (AMD EPYC), summing to 3.1 min.", "BoltzTraP2, band interpolation and Boltzmann transport (66 atoms, 8 bands, 190 irreducible k-points): 3 s on 4 vCPUs (Intel Xeon).", "Together these used 49 vCPU-minutes."]}}